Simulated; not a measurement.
{"formula": "Al4GeO8", "space_group": "C2/m", "property": "point defect", "of": {"defect": "Ge on Al's site", "site": ["Al", "4i", 0.2396, 0, 0.6357]}, "method": {"name": "r²SCAN supercell at one k-point, searched from several starting structures in PBEsol, corrected for its size, and set against HSE06's band edges", "program": "VASP 6.6.1, with our DFT code for the band edges and the permittivity, and pydefect 0.10.1 for the correction"}, "notes": ["Charges from +1 to −1 were calculated, in a supercell of 104 atoms whose images lie 10.8 Å apart. There, at one mean-value k-point, away from Γ, VASP relaxed twelve defect structures with PBEsol, and then, with r²SCAN, the best at each charge that the defect held. A relaxation stops, often at its first step in the second functional, once it is predicted to gain under 4 meV more in the first or 8 meV in the second, and that gain is counted. One that runs out of steps may have up to 50 meV left. The size correction (after Kumagai and Oba) uses a static permittivity of 7.5 to 9.0 by axis. Of two sites it is on the one that is lowest at a charge of +1, by 0.13 eV in PBEsol. Its other charges were started only there, and on another site its levels may differ.", "The remaining notes are on the crystal's structure and ground state.", "The gap in r²SCAN is typically 20 to 30% too narrow, by our tests."], "caution": "Some of these results are doubtful; see the notes after them.", "structure": {"cell": {"a": 11.731, "b": 2.911, "c": 9.144, "beta": 124.61}, "sites": [["Al", "4i", 0.2396, 0, 0.6357], ["Al", "4i", 0.4622, 0, 0.2856], ["Ge", "2a", 0, 0, 0], ["O", "4i", 0.1072, 0, 0.69], ["O", "4i", 0.1651, 0, 0.2205], ["O", "4i", 0.3557, 0, 0.5403], ["O", "4i", 0.4386, 0, 0.0773]], "relaxed_in": "r²SCAN", "starting_structure": "a calculated one, made by putting other elements into a structure from the Materials Project or the Crystallography Open Database and relaxing it with the learned potential PET-OMat"}, "values": {"host_band_gap_eV": 5.95, "stable_charges": [1, -1], "transition_levels": [{"charges": "+1/-1", "above_valence_band_eV": 4.97, "below_conduction_band_eV": 0.98}], "formation_energy_with_fermi_level_at_valence_band_top_eV": {"+1": -2.63, "0": 2.46, "-1": 7.31}, "formation_energy_with_fermi_level_in_mid_gap_eV": 0.35, "growth_for_these_energies": {"favours_the_defect": "most", "chemical_potentials_from_elements_at_0_K_eV": {"Ge": 0.0, "Al": -4.11}, "in_equilibrium_with": ["the phases into which the crystal would decompose, in its place", "elemental Ge", "solid Al₂O₃ from the Materials Project", "solid Al₂GeO₅ (structure by analogy)"]}, "opposite_growth": {"chemical_potentials_from_elements_at_0_K_eV": {"Ge": -3.35, "Al": -6.62}, "in_equilibrium_with": ["the phases into which the crystal would decompose, in its place", "O₂ gas at 1000 K and 1 bar", "solid Al₂O₃ from the Materials Project", "solid Al₂GeO₅ (structure by analogy)"], "adds_to_formation_energy_eV": 0.84}, "capture_of_a_carrier": {"charge_before": -1, "captures": "hole", "zero_phonon_line_eV": 4.86, "relaxation_energy_eV": 1.44, "mean_phonon_energy_meV": 74, "huang_rhys_factor": 19.5, "classical_barrier_to_nonradiative_capture_eV": 2.04, "emission_peak_if_radiative_eV": 3.42, "emission_width_at_300_K_eV": 0.81}}, "ground_state": {"method": "r²SCAN", "program": "our DFT code", "energy_above_hull_meV_per_atom": 16, "magnetic_order": "none"}, "notes_on_the_results": {"notes": ["Aligned by the mean electrostatic potential, HSE06's valence-band top lies 0.92 eV below r²SCAN's, and its conduction-band bottom 0.23 eV above r²SCAN's, whose gap is 4.79 eV with the supercell's settings. Unless it is said below, a deep level stays put while those edges move, so its depth changes by that edge's shift.", "The level (+1/−1) takes more than one electron at once (negative U), and there the charge 0 lies 0.11 eV higher.", "At a charge of +1, it has 6 O at 1.84 to 1.97 Å, where Al had 6 O at 1.85 to 1.99 Å. At a charge of −1, it has 6 O at 1.99 to 2.38 Å, where Al had 6 O at 1.85 to 1.99 Å.", "These energies put the crystal 16 meV per atom above its competing phases of other formulas, which is within the functional's error, so it is taken as level with them, which narrows the chemical potentials' range or fixes them.", "At a charge of −1 the defect can capture a hole from the valence-band top, which frees 4.86 eV. The atoms then move, by 2.0 amu^½ Å in mass-weighted distance, and give 1.44 eV to phonons, so the emission peaks at 3.42 eV. Of that relaxation, 0.40 eV is the correction for the cell's size, mostly for the ions' polarisation beyond it. The motion and its forces are only those within the cell. By the forces that set off that motion, the phonons' mean energy is 74 meV, and so the Huang–Rhys factor is 19. That makes the band 0.77 eV wide at half its height in the cold, and 0.81 eV at 300 K. The two states' parabolas cross 2.0 eV up, which is the classical barrier to capture without light. Any error in HSE06's gap passes into these energies. This capture is at the level (0/−1), 4.86 eV above the valence-band top and 1.09 eV below the conduction-band bottom. That isn't among the levels above, since the state at a charge of 0 misses being stable by 0.11 eV where it comes nearest. In that state, with one unpaired electron and 44% of the atoms' spin on one Ge, it has 6 O at 1.90 to 2.20 Å, where Al had 6 O at 1.85 to 1.99 Å. Stiff modes rule the phonons' mean energy, so the Huang–Rhys factor is a lower bound. The hole is taken from its band's edge, though by this method it first traps itself in this crystal, by 0.87 eV, which would lower the zero-phonon line by as much. In our tests in GaN, this method's emission peaks were 0.15 to 0.9 eV too low.", "O₂ is taken as no richer than at 1000 K and 1 bar, and all else is at 0 K. With the Fermi level less than 2.63 eV above the valence-band top its energy is below zero, so it would form until it had pushed the Fermi level back.", "Only the nearest neighbours are listed, so longer bonds may be left out. HSE06 often makes so wide a gap too narrow, by a few tenths of an eV or, in the widest, by over 2 eV, so levels may lie further from one edge or both than is given, and one just inside the true gap may be missed. The edges' error also passes into the formation energies of charged states, and of those with a shallow or localised carrier."], "on_the_method": {"known_error": "This sort of defect wasn't checked systematically, but donors' levels deeper than 0.1 eV were 0.4 eV from measured ones on average, and anion vacancies' 0.6 eV; formation energies were 0.5 eV off for Schottky and Frenkel pairs, nearly all in halides, and a like calculation of neutral oxygen vacancies was 0.8 eV off."}}, "run_times": {"this_property": ["Our DFT code, r²SCAN single point (13 atoms, 80 k-points): 5 s on 4 vCPUs (Intel Xeon).", "Our DFT code, HSE06 single point with band energies (13 atoms, 48 k-points, bands at 1 k-point): 23 s on 16 vCPUs (Intel Xeon).", "Our DFT code, r²SCAN single point with band energies (13 atoms, 144 k-points, bands at 4 k-points): 9 s on 4 vCPUs (Intel Xeon Platinum 8488C).", "Our DFT code, r²SCAN DFPT Γ-point phonons, permittivity and Born charges with their ground state (13 atoms, 80 k-points, further k-points of its own for the field's response): 13 s on 16 vCPUs (AMD EPYC).", "pydefect, finite-size charge corrections, 12 runs: 1 to 3 s each on 4 vCPUs, summing to 26 s.", "Its runs, timed or not, include those on the perfect crystal, and any on an element, but not those behind its hull of competing phases."]}}